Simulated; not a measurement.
{"subject": "Diffusion of Zr along the Σ5 (310)[001] symmetric tilt boundary of Rh (fcc)", "series": ["Solutes and the host's own atoms diffusing along the Σ5 (310)[001] symmetric tilt boundary of Rh (fcc), in which the moving element changes", "Diffusion of Zr along grain boundaries of Rh (fcc), in which the boundary changes", "Diffusion of Zr along the Σ5 (310)[001] symmetric tilt boundary of metals, in which the host changes"], "method": "Plane-wave PAW r²SCAN, at a cutoff of 450 eV, with no spin–orbit coupling, zero-point energy, tunnelling or entropy. The periodic cell has 152 sites and one defect, 9.7 Å from its images. Its size is fixed, as are the atoms at its second boundary, 11.8 Å away. The perfect crystal's cell has 108 sites, and meshes that are about as dense. A learned potential proposed the defect's forms and the hops between them, some of several atoms at once, within about 4.5 Å of the boundary. An optimiser of ours then relaxed on r²SCAN's forces the forms that might be lowest, and the forms and saddles of the lowest routes, aiming at 0.03 eV/Å, on 4 k-points and with a Gaussian smearing of 0.25 eV. Those runs had no spin. It passed by those of the host's hops that the potential, corrected by the case's DFT results, put about 0.3 eV or more under their route's top. Hops in which atoms pass from site to site in a ring round the cell were left out. Each relaxed hop was traced from end to end, in steps that move no atom by more than about 1 Å, so a short one may have no points but its ends and its top. No frequencies were calculated. Each energy is a single point on 28 k-points, with a search for lower electronic states, extrapolated from a smearing of 0.15 eV. There the program solves a few k-points and interpolates to the rest, and the search's trials take a coarser mesh. The other methods are such single points on r²SCAN's deciding structures, on 28 k-points, scaled to their own volume of Rh: PBEsol (360 eV, lengths × 0.9943) and RPBE (360 eV, lengths × 1.0142). Lengths, charges and moments are r²SCAN's. A route is a chain of hops that carries Zr on without end, at least partly along the named direction, and its migration barrier is its highest point over that defect's lowest form. A guest and its vacancy or extra atom travel together, within about half the cell's width, so routes on which they part are left out. Each activation energy counts from the lowest state in its own cell, so where the boundary binds the mover it can have a higher one than the crystal and still carry more. An activation energy adds the cost of forming that defect from the lowest state of Zr in the same cell, with the host's atoms taken from or given to the perfect crystal.", "known_errors": "In random cases without a gap, a second search, twice as hard and on another potential, changed the easiest direction's value by 0.03 eV on average (2% of the mean value), and by over 0.1 eV in 4 of 32, and the other direction's by 0.02 eV on average (1% of the mean value), and by over 0.1 eV in 3 of 32. In tests, mostly of metals' grain boundaries, a new search in a cell of about twice the area changed the easiest direction's value by 0.15 eV on average (8% of the mean value), and by over 0.1 eV in 7 of 12, and the other direction's by 0.13 eV on average (6% of the mean value), and by over 0.1 eV in 3 of 11. One ordered boundary or interface at 0 K isn't a real one, which is more disordered and has many routes.", "lab_check": "This sort missed its lab check, of activation energies in metals. Differences between guests in one metal were off by 0.41 eV, or 148% of their measured size. Differences between metals' self-diffusion were off by 0.50 eV, or 54% of their measured size. Most guests' measurements are of the triple product, which includes segregation, and were compared with the route's top over the guest in the perfect crystal. The median of three of our higher-energy boundaries stood for a polycrystal. Each was taken in its easiest direction, though a real polycrystal needs the harder ones too.", "clean_boundary": {"method": "r²SCAN", "crystal": "fcc", "sigma": 5, "disorientation_deg": 36.87, "energy_J_m2": 1.458, "excess_volume_A": 0.35, "work_of_separation_J_m2": 4.14, "roomiest_hole_radius_A": 2.08, "roomiest_hole_radius_in_the_bulk_A": 1.9, "repeat_in_coincidence_cells": 1, "found_by": "A search of 3,467 trials on interatomic potentials, ranked by the learned PET-MAD, varied the grains' slide, the boundary's number of atoms and its repeat, at the crystal's composition. r²SCAN relaxed the lowest candidates, and this is the lowest of those that ended soundly, or the simplest that ties with it."}, "doubts": ["Some of these results are doubtful; see the notes after them."], "in_the_perfect_crystal": [{"defect": "Zr on a site", "searched": {"PET-MAD": {"starts": 5, "forms": 1}, "r²SCAN": {"forms": 1}}, "forms": [{"form": "A", "Zr": {"neighbours_A": {"Rh": [2.72, 2.72, 2.72, 2.72, 2.72, 2.72, 2.72, 2.72, 2.72, 2.72, 2.72, 2.72]}, "next_atom_beyond_those_A": 3.79, "Voronoi_volume_A3": 14.2, "from_the_nearest_Rh_site_A": 0.0, "Bader_charge_e": 1.73}, "over_the_lowest_form_eV": {"r²SCAN": 0.0}}], "lowest_form_over_the_lowest_state_of_Zr_here_eV": {"r²SCAN": 0.0, "PBEsol": 0.0, "RPBE": 0.0}}, {"defect": "Zr in place of Rh, with one Rh vacancy", "searched": {"PET-MAD": {"starts": 20, "forms": 4, "paths": 9}, "r²SCAN": {"forms": 3, "paths": 2, "further_tops_looked_at": 1}}, "forms": [{"form": "A", "Zr": {"neighbours_A": {"Rh": [2.7, 2.7, 2.7, 2.7, 2.72, 2.72, 2.74, 2.74, 2.74, 2.74, 2.75, 2.78]}, "next_atom_beyond_those_A": 3.75, "Voronoi_volume_A3": 14.4, "from_the_nearest_Rh_site_A": 0.06, "Bader_charge_e": 1.74}, "emptiest_Rh_site_before_it_was_emptied": {"neighbours_A": {"Rh": [2.69, 2.69, 2.69, 2.69, 2.69, 2.69, 2.69, 2.69, 2.69, 2.69, 2.69, 2.69]}, "next_atom_beyond_those_A": 3.8, "Voronoi_volume_A3": 13.7}, "nearest_atom_to_that_site_now_A": 2.57, "Zr_to_that_A": 5.32, "over_the_lowest_form_eV": {"r²SCAN": 0.0}}, {"form": "B", "Zr": {"neighbours_A": {"Rh": [2.65, 2.65, 2.65, 2.65, 2.72, 2.72, 2.79, 2.79, 2.8, 2.8, 2.86]}, "next_atom_beyond_those_A": 3.62, "Voronoi_volume_A3": 15.7, "from_the_nearest_Rh_site_A": 0.19, "Bader_charge_e": 1.74}, "emptiest_Rh_site_before_it_was_emptied": {"neighbours_A": {"Rh": [2.69, 2.69, 2.69, 2.69, 2.69, 2.69, 2.69, 2.69, 2.69, 2.69, 2.69, 2.69]}, "next_atom_beyond_those_A": 3.8, "Voronoi_volume_A3": 13.7}, "nearest_atom_to_that_site_now_A": 2.5, "Zr_to_that_A": 2.5, "over_the_lowest_form_eV": {"r²SCAN": 0.0}}, {"form": "C", "Zr": {"neighbours_A": {"Rh": [2.71, 2.72, 2.72, 2.72, 2.72, 2.72, 2.72, 2.72, 2.72, 2.72, 2.74, 2.74]}, "next_atom_beyond_those_A": 3.78, "Voronoi_volume_A3": 14.3, "from_the_nearest_Rh_site_A": 0.01, "Bader_charge_e": 1.73}, "emptiest_Rh_site_before_it_was_emptied": {"neighbours_A": {"Rh": [2.69, 2.69, 2.69, 2.69, 2.69, 2.69, 2.69, 2.69, 2.69, 2.69, 2.69, 2.69]}, "next_atom_beyond_those_A": 3.8, "Voronoi_volume_A3": 13.7}, "nearest_atom_to_that_site_now_A": 2.63, "Zr_to_that_A": 4.65, "over_the_lowest_form_eV": {"r²SCAN": 0.2}}], "lowest_form_over_the_lowest_state_of_Zr_here_eV": {"r²SCAN": 1.65, "PBEsol": 1.87, "RPBE": 1.56}, "main_hops": [{"hop": 1, "between_forms": ["B", "B"], "atoms_that_move_A": [["Zr", 2.32]], "Zr_at_the_top": {"neighbours_A": {"Rh": [2.49, 2.49, 2.49, 2.49]}, "next_atom_beyond_those_A": 2.96, "Voronoi_volume_A3": 17.7, "Bader_charge_e": 1.75}, "top_over_its_two_ends_eV": {"r²SCAN": [0.96, 0.96]}, "top_over_the_lowest_form_eV": {"r²SCAN": 0.97}}, {"hop": 2, "between_forms": ["B", "C"], "atoms_that_move_A": [["Rh", 2.59]], "Rh_at_the_top": {"neighbours_A": {"Rh": [2.46, 2.46, 2.47, 2.48]}, "next_atom_beyond_those_A": 2.86, "Voronoi_volume_A3": 17.2, "Bader_charge_e": 0.02}, "top_over_its_two_ends_eV": {"r²SCAN": [1.81, 1.61]}, "top_over_the_lowest_form_eV": {"r²SCAN": 1.81}}], "lowest_route_in_any_direction": {"hops_in_a_repeat": 7, "repeat_A": 2.69, "highest_hop": 2, "migration_barrier_eV": {"r²SCAN": 1.81, "PBEsol": 1.94, "RPBE": 1.67}}}, {"defect": "Zr as an interstitial, or on a site beside an interstitial Rh atom", "not_calculated": "The learned potential put this defect's forms, and any routes that it found, over 1 eV above another's."}], "at_the_boundary": [{"defect": "Zr on a site", "searched": {"PET-MAD": {"starts": 23, "forms": 7}, "r²SCAN": {"forms": 1}}, "forms": [{"form": "A", "Zr": {"height_A": 0.66, "neighbours_A": {"Rh": [2.73, 2.73, 2.73, 2.73, 2.85, 2.93, 2.93, 2.93, 2.93, 3.02, 3.08, 3.2, 3.2, 3.23]}, "next_atom_beyond_those_A": 3.64, "Voronoi_volume_A3": 17.1, "from_the_nearest_Rh_site_A": 0.37, "Bader_charge_e": 1.81}, "over_the_lowest_form_eV": {"r²SCAN": 0.0}}], "lowest_form_over_the_lowest_state_of_Zr_here_eV": {"r²SCAN": 0.0, "PBEsol": 0.0, "RPBE": 0.0}}, {"defect": "Zr in place of Rh, with one Rh vacancy", "searched": {"PET-MAD": {"starts": 167, "forms": 149, "paths": 853}, "r²SCAN": {"forms": 18, "paths": 17, "further_tops_looked_at": 34}}, "forms": [{"form": "A", "Zr": {"height_A": 0.58, "neighbours_A": {"Rh": [2.69, 2.7, 2.72, 2.84, 2.87, 2.87, 2.96, 3.01, 3.06, 3.09, 3.1, 3.26, 3.36, 3.36]}, "next_atom_beyond_those_A": 3.6, "Voronoi_volume_A3": 17.9, "from_the_nearest_Rh_site_A": 0.45, "Bader_charge_e": 1.8}, "emptiest_Rh_site_before_it_was_emptied": {"height_A": 0.58, "neighbours_A": {"Rh": [2.45, 2.59, 2.59, 2.6, 2.61, 2.7, 2.7, 2.72, 2.72]}, "next_atom_beyond_those_A": 3.22, "Voronoi_volume_A3": 14.4}, "nearest_atom_to_that_site_now_A": 2.24, "Zr_to_that_A": 2.36, "over_the_lowest_form_eV": {"r²SCAN": 0.0}}, {"form": "B", "Zr": {"height_A": 0.64, "neighbours_A": {"Rh": [2.72, 2.73, 2.77, 2.79, 2.84, 2.87, 2.94, 2.97, 3.0, 3.03, 3.06, 3.12, 3.17, 3.21]}, "next_atom_beyond_those_A": 3.68, "Voronoi_volume_A3": 17.2, "from_the_nearest_Rh_site_A": 0.43, "Bader_charge_e": 1.81}, "emptiest_Rh_site_before_it_was_emptied": {"height_A": 1.77, "neighbours_A": {"Rh": [2.45, 2.6, 2.63, 2.63, 2.64, 2.64, 2.67, 2.67, 2.72, 2.72]}, "next_atom_beyond_those_A": 3.56, "Voronoi_volume_A3": 14.3}, "nearest_atom_to_that_site_now_A": 2.2, "Zr_to_that_A": 4.53, "over_the_lowest_form_eV": {"r²SCAN": 0.01}}, {"form": "C", "Zr": {"height_A": 0.18, "neighbours_A": {"Rh": [2.62, 2.62, 2.71, 2.79, 2.79, 3.02, 3.03, 3.15, 3.18]}, "next_atom_beyond_those_A": 3.29, "Voronoi_volume_A3": 18.8, "from_the_nearest_Rh_site_A": 0.82, "Bader_charge_e": 1.77}, "emptiest_Rh_site_before_it_was_emptied": {"height_A": 1.77, "neighbours_A": {"Rh": [2.45, 2.6, 2.63, 2.63, 2.64, 2.64, 2.67, 2.67, 2.72, 2.72]}, "next_atom_beyond_those_A": 3.56, "Voronoi_volume_A3": 14.3}, "nearest_atom_to_that_site_now_A": 1.64, "Zr_to_that_A": 1.64, "over_the_lowest_form_eV": {"r²SCAN": 0.03}}, {"form": "D", "Zr": {"height_A": 0.63, "neighbours_A": {"Rh": [2.71, 2.72, 2.74, 2.81, 2.83, 2.95, 2.97, 3.0, 3.01, 3.03, 3.08, 3.15, 3.21]}, "next_atom_beyond_those_A": 3.61, "Voronoi_volume_A3": 17.9, "from_the_nearest_Rh_site_A": 0.48, "Bader_charge_e": 1.8}, "emptiest_Rh_site_before_it_was_emptied": {"height_A": 0.58, "neighbours_A": {"Rh": [2.45, 2.59, 2.59, 2.6, 2.61, 2.7, 2.7, 2.72, 2.72]}, "next_atom_beyond_those_A": 3.22, "Voronoi_volume_A3": 14.4}, "nearest_atom_to_that_site_now_A": 2.27, "Zr_to_that_A": 2.41, "over_the_lowest_form_eV": {"r²SCAN": 0.1}}, {"form": "E", "Zr": {"height_A": 1.8, "neighbours_A": {"Rh": [2.59, 2.59, 2.69, 2.71, 2.82, 2.89, 2.91, 2.91, 2.93, 3.08, 3.15]}, "next_atom_beyond_those_A": 3.55, "Voronoi_volume_A3": 17.3, "from_the_nearest_Rh_site_A": 0.54, "Bader_charge_e": 1.77}, "emptiest_Rh_site_before_it_was_emptied": {"height_A": 0.58, "neighbours_A": {"Rh": [2.45, 2.59, 2.59, 2.6, 2.61, 2.7, 2.7, 2.72, 2.72]}, "next_atom_beyond_those_A": 3.22, "Voronoi_volume_A3": 14.4}, "nearest_atom_to_that_site_now_A": 2.13, "Zr_to_that_A": 2.13, "over_the_lowest_form_eV": {"r²SCAN": 0.51}}, {"form": "F", "Zr": {"height_A": 1.61, "neighbours_A": {"Rh": [2.47, 2.63, 2.7, 2.72, 2.73, 2.73, 2.74, 2.78, 2.79, 2.79]}, "next_atom_beyond_those_A": 3.31, "Voronoi_volume_A3": 15.3, "from_the_nearest_Rh_site_A": 0.19, "Bader_charge_e": 1.71}, "emptiest_Rh_site_before_it_was_emptied": {"height_A": 1.77, "neighbours_A": {"Rh": [2.45, 2.6, 2.63, 2.63, 2.64, 2.64, 2.67, 2.67, 2.72, 2.72]}, "next_atom_beyond_those_A": 3.56, "Voronoi_volume_A3": 14.3}, "nearest_atom_to_that_site_now_A": 2.15, "Zr_to_that_A": 5.85, "over_the_lowest_form_eV": {"r²SCAN": 0.95}}, {"form": "G", "Zr": {"height_A": 0.52, "neighbours_A": {"Rh": [2.46, 2.63, 2.66, 2.72, 2.74, 2.75, 2.76, 2.79, 2.81, 3.07, 3.28]}, "next_atom_beyond_those_A": 3.63, "Voronoi_volume_A3": 15.5, "from_the_nearest_Rh_site_A": 0.19, "Bader_charge_e": 1.68}, "emptiest_Rh_site_before_it_was_emptied": {"height_A": 1.77, "neighbours_A": {"Rh": [2.45, 2.6, 2.63, 2.63, 2.64, 2.64, 2.67, 2.67, 2.72, 2.72]}, "next_atom_beyond_those_A": 3.56, "Voronoi_volume_A3": 14.3}, "nearest_atom_to_that_site_now_A": 2.23, "Zr_to_that_A": 4.79, "over_the_lowest_form_eV": {"r²SCAN": 0.98}}, {"form": "H", "Zr": {"height_A": 0.34, "neighbours_A": {"Rh": [2.39, 2.61, 2.71, 2.73, 2.79, 2.83, 2.83, 2.83, 3.0, 3.13, 3.21]}, "next_atom_beyond_those_A": 3.54, "Voronoi_volume_A3": 16.3, "from_the_nearest_Rh_site_A": 0.4, "Bader_charge_e": 1.7}, "emptiest_Rh_site_before_it_was_emptied": {"height_A": 0.58, "neighbours_A": {"Rh": [2.45, 2.59, 2.59, 2.6, 2.61, 2.7, 2.7, 2.72, 2.72]}, "next_atom_beyond_those_A": 3.22, "Voronoi_volume_A3": 14.4}, "nearest_atom_to_that_site_now_A": 1.89, "Zr_to_that_A": 4.66, "host_atoms_well_off_their_sites": 1, "over_the_lowest_form_eV": {"r²SCAN": 1.03}}], "main_hops": [{"hop": 1, "between_forms": ["one that isn't listed", "one that isn't listed"], "atoms_that_move_A": [["Zr", 2.77], ["Rh", 2.66]], "Zr_at_the_top": {"height_A": 1.55, "neighbours_A": {"Rh": [2.38, 2.59, 2.64, 2.68, 2.74, 2.9, 2.91, 2.92, 2.92]}, "next_atom_beyond_those_A": 3.12, "Voronoi_volume_A3": 16.2, "Bader_charge_e": 1.71}, "top_over_the_lowest_form_eV": {"r²SCAN": 1.44}}, {"hop": 2, "between_forms": ["one that isn't listed", "F"], "atoms_that_move_A": [["Rh", 1.96]], "Rh_at_the_top": {"height_A": 0.51, "neighbours_A": {"Rh": [2.52, 2.55, 2.57, 2.83, 2.83, 3.07]}, "next_atom_beyond_those_A": 3.22, "Voronoi_volume_A3": 18.5, "Bader_charge_e": 0.06, "moment_muB": 0.52}, "top_over_the_lowest_form_eV": {"r²SCAN": 1.46}}, {"hop": 3, "between_forms": ["F", "C"], "atoms_that_move_A": [["Rh", 2.53], ["Rh", 2.36], ["Zr", 1.52]], "Zr_at_the_top": {"height_A": 1.54, "neighbours_A": {"Rh": [2.52, 2.63, 2.72, 2.74, 2.75, 2.75, 2.77, 2.78, 2.79, 2.8]}, "next_atom_beyond_those_A": 3.24, "Voronoi_volume_A3": 15.4, "Bader_charge_e": 1.73}, "top_over_its_two_ends_eV": {"r²SCAN": [0.54, 1.47]}, "top_over_the_lowest_form_eV": {"r²SCAN": 1.49}}, {"hop": 4, "between_forms": ["E", "G"], "atoms_that_move_A": [["Rh", 2.7], ["Zr", 2.3], ["Rh", 0.93]], "Zr_at_the_top": {"height_A": 0.63, "neighbours_A": {"Rh": [2.52, 2.59, 2.68, 2.68, 2.71, 2.75, 2.77, 2.83, 2.85]}, "next_atom_beyond_those_A": 3.16, "Voronoi_volume_A3": 15.6, "Bader_charge_e": 1.68}, "top_over_its_two_ends_eV": {"r²SCAN": [1.06, 0.59]}, "top_over_the_lowest_form_eV": {"r²SCAN": 1.57}}, {"hop": 5, "between_forms": ["one that isn't listed", "one that isn't listed"], "atoms_that_move_A": [["Rh", 2.58]], "Rh_at_the_top": {"height_A": 0.18, "neighbours_A": {"Rh": [2.42, 2.51, 2.59, 2.68, 2.73, 2.8, 3.08]}, "next_atom_beyond_those_A": 3.18, "Voronoi_volume_A3": 18.1, "Bader_charge_e": -0.01}, "top_over_the_lowest_form_eV": {"r²SCAN": 1.68}}, {"hop": 6, "between_forms": ["H", "G"], "atoms_that_move_A": [["Rh", 2.07], ["Rh", 1.02]], "Rh_at_the_top": {"height_A": 0.48, "neighbours_A": {"Rh": [2.52, 2.52, 2.57, 2.67, 2.81]}, "next_atom_beyond_those_A": 3.11, "Voronoi_volume_A3": 18.2, "Bader_charge_e": 0.04}, "top_over_its_two_ends_eV": {"r²SCAN": [0.69, 0.74]}, "top_over_the_lowest_form_eV": {"r²SCAN": 1.72}}], "lowest_route_along_[001]": {"hops_in_a_repeat": 8, "repeat_A": {"[001]": 3.8, "[1-30]": 0.0}, "highest_hop": 3, "migration_barrier_eV": {"r²SCAN": 1.49, "PBEsol": 1.65, "RPBE": 1.37}}, "lowest_route_along_[1-30]": {"hops_in_a_repeat": 20, "repeat_A": {"[001]": 0.0, "[1-30]": 6.01}, "highest_hop": 6, "migration_barrier_eV": {"r²SCAN": 1.72, "PBEsol": 1.85, "RPBE": 1.57}}}, {"defect": "Zr as an interstitial, or on a site beside an interstitial Rh atom", "searched": {"PET-MAD": {"starts": 139, "forms": 52, "paths": 1063}, "r²SCAN": {"forms": 19, "paths": 17, "further_tops_looked_at": 46}}, "forms": [{"form": "A", "Zr": {"height_A": 2.52, "neighbours_A": {"Rh": [2.75, 2.75, 2.75, 2.8, 2.8, 2.82, 2.82, 2.93, 2.95, 2.96, 3.03, 3.12, 3.13]}, "next_atom_beyond_those_A": 3.64, "Voronoi_volume_A3": 16.8, "from_the_nearest_Rh_site_A": 0.39, "Bader_charge_e": 1.81}, "Rh_atom_farthest_off_a_site": {"height_A": 1.17, "neighbours_A": {"Rh": [2.45, 2.49, 2.53, 2.57, 2.58, 2.71, 2.72, 2.76, 3.05], "Zr": [2.82]}, "next_atom_beyond_those_A": 3.3, "Voronoi_volume_A3": 14.4, "from_the_nearest_Rh_site_A": 1.52}, "Zr_to_that_A": 2.82, "host_atoms_well_off_their_sites": 4, "over_the_lowest_form_eV": {"r²SCAN": 0.0}}, {"form": "B", "Zr": {"height_A": 0.48, "neighbours_A": {"Rh": [2.75, 2.75, 2.75, 2.8, 2.8, 2.81, 2.82, 2.95, 2.96, 2.96, 3.04, 3.11, 3.12]}, "next_atom_beyond_those_A": 3.63, "Voronoi_volume_A3": 16.8, "from_the_nearest_Rh_site_A": 0.66, "Bader_charge_e": 1.81}, "Rh_atom_farthest_off_a_site": {"height_A": 1.17, "neighbours_A": {"Rh": [2.47, 2.56, 2.57, 2.58, 2.59, 2.64, 2.67, 2.68, 2.69, 2.84]}, "next_atom_beyond_those_A": 3.52, "Voronoi_volume_A3": 14.0, "from_the_nearest_Rh_site_A": 1.72}, "Zr_to_that_A": 4.47, "host_atoms_well_off_their_sites": 8, "over_the_lowest_form_eV": {"r²SCAN": 0.03}}, {"form": "C", "Zr": {"height_A": 0.65, "neighbours_A": {"Rh": [2.72, 2.73, 2.74, 2.82, 2.84, 2.89, 2.92, 2.97, 2.98, 3.03, 3.14, 3.16, 3.18, 3.28]}, "next_atom_beyond_those_A": 3.63, "Voronoi_volume_A3": 17.3, "from_the_nearest_Rh_site_A": 0.4, "Bader_charge_e": 1.81}, "Rh_atom_farthest_off_a_site": {"height_A": 1.22, "neighbours_A": {"Rh": [2.46, 2.48, 2.48, 2.53, 2.59, 2.67, 2.7, 2.83, 2.86, 3.0]}, "next_atom_beyond_those_A": 3.41, "Voronoi_volume_A3": 14.4, "from_the_nearest_Rh_site_A": 1.51}, "Zr_to_that_A": 4.68, "host_atoms_well_off_their_sites": 4, "over_the_lowest_form_eV": {"r²SCAN": 0.07}}, {"form": "D", "Zr": {"height_A": 0.51, "neighbours_A": {"Rh": [2.54, 2.61, 2.61, 2.73, 2.86, 2.88, 2.95, 2.98, 2.99, 3.0, 3.01, 3.1]}, "next_atom_beyond_those_A": 3.33, "Voronoi_volume_A3": 16.3, "from_the_nearest_Rh_site_A": 0.74, "Bader_charge_e": 1.77}, "Rh_atom_farthest_off_a_site": {"height_A": 0.89, "neighbours_A": {"Rh": [2.42, 2.47, 2.48, 2.51, 2.52, 2.64, 2.67, 2.69, 2.74], "Zr": [2.54]}, "next_atom_beyond_those_A": 3.46, "Voronoi_volume_A3": 12.7, "from_the_nearest_Rh_site_A": 1.96}, "Zr_to_that_A": 2.54, "host_atoms_well_off_their_sites": 2, "over_the_lowest_form_eV": {"r²SCAN": 0.7}}, {"form": "E", "Zr": {"height_A": 1.29, "neighbours_A": {"Rh": [2.5, 2.53, 2.58, 2.58, 2.69, 2.75, 2.84, 2.85, 2.9]}, "next_atom_beyond_those_A": 3.15, "Voronoi_volume_A3": 15.5, "from_the_nearest_Rh_site_A": 1.43, "Bader_charge_e": 1.68}, "Rh_atom_farthest_off_a_site": {"height_A": 1.12, "neighbours_A": {"Rh": [2.47, 2.51, 2.52, 2.53, 2.57, 2.69, 2.79, 2.97, 3.04], "Zr": [2.75]}, "next_atom_beyond_those_A": 3.28, "Voronoi_volume_A3": 14.6, "from_the_nearest_Rh_site_A": 1.59}, "Zr_to_that_A": 2.75, "host_atoms_well_off_their_sites": 3, "over_the_lowest_form_eV": {"r²SCAN": 0.98}}, {"form": "F", "Zr": {"height_A": 1.68, "neighbours_A": {"Rh": [2.48, 2.63, 2.65, 2.67, 2.75, 2.76, 2.76, 2.79, 2.82, 2.88]}, "next_atom_beyond_those_A": 3.34, "Voronoi_volume_A3": 15.4, "from_the_nearest_Rh_site_A": 0.15, "Bader_charge_e": 1.7}, "Rh_atom_farthest_off_a_site": {"height_A": 1.15, "neighbours_A": {"Rh": [2.49, 2.49, 2.51, 2.52, 2.56, 2.63, 2.72, 2.78, 2.92, 2.97]}, "next_atom_beyond_those_A": 3.29, "Voronoi_volume_A3": 14.3, "from_the_nearest_Rh_site_A": 1.59}, "Zr_to_that_A": 5.39, "host_atoms_well_off_their_sites": 4, "over_the_lowest_form_eV": {"r²SCAN": 1.06}}, {"form": "G", "Zr": {"height_A": 1.66, "neighbours_A": {"Rh": [2.52, 2.66, 2.67, 2.69, 2.72, 2.73, 2.75, 2.76, 2.77, 2.79, 2.82]}, "next_atom_beyond_those_A": 3.35, "Voronoi_volume_A3": 14.8, "from_the_nearest_Rh_site_A": 0.16, "Bader_charge_e": 1.72}, "Rh_atom_farthest_off_a_site": {"height_A": 1.2, "neighbours_A": {"Rh": [2.44, 2.48, 2.5, 2.51, 2.6, 2.65, 2.71, 2.74, 2.94, 3.03]}, "next_atom_beyond_those_A": 3.35, "Voronoi_volume_A3": 14.2, "from_the_nearest_Rh_site_A": 1.49}, "Zr_to_that_A": 4.72, "host_atoms_well_off_their_sites": 4, "over_the_lowest_form_eV": {"r²SCAN": 1.11}}], "main_hops": [{"hop": 1, "between_forms": ["one that isn't listed", "G"], "atoms_that_move_A": [["Rh", 1.44], ["Rh", 1.44], ["Rh", 1.2], ["Rh", 1.14], ["Rh", 0.99]], "Rh_at_the_top": {"height_A": 1.6, "neighbours_A": {"Rh": [2.44, 2.44, 2.49, 2.49, 2.61, 2.64, 2.65]}, "next_atom_beyond_those_A": 2.93, "Voronoi_volume_A3": 14.5, "Bader_charge_e": 0.01}, "top_over_the_lowest_form_eV": {"r²SCAN": 1.25}}, {"hop": 2, "between_forms": ["E", "E"], "atoms_that_move_A": [["Rh", 1.5], ["Rh", 1.5], ["Zr", 1.19], ["Rh", 1.16], ["Rh", 1.16]], "Zr_at_the_top": {"height_A": 1.25, "neighbours_A": {"Rh": [2.48, 2.52, 2.57, 2.68, 2.79, 2.83, 2.84, 2.9, 3.03, 3.05, 3.07, 3.21]}, "next_atom_beyond_those_A": 3.7, "Voronoi_volume_A3": 15.7, "Bader_charge_e": 1.69}, "top_over_its_two_ends_eV": {"r²SCAN": [0.3, 0.3]}, "top_over_the_lowest_form_eV": {"r²SCAN": 1.28}}, {"hop": 3, "between_forms": ["G", "F"], "atoms_that_move_A": [["Rh", 1.53], ["Rh", 1.51], ["Rh", 1.4], ["Rh", 1.19], ["Rh", 1.17], ["Rh", 1.08], ["Rh", 1.05]], "Rh_at_the_top": {"height_A": 1.18, "neighbours_A": {"Rh": [2.53, 2.61, 2.62, 2.62, 2.68, 2.69, 2.7, 2.71, 2.74, 2.77, 2.82]}, "next_atom_beyond_those_A": 3.56, "Voronoi_volume_A3": 14.3, "Bader_charge_e": -0.01}, "top_over_its_two_ends_eV": {"r²SCAN": [0.21, 0.26]}, "top_over_the_lowest_form_eV": {"r²SCAN": 1.32}}, {"hop": 4, "between_forms": ["D", "E"], "atoms_that_move_A": [["Zr", 2.13], ["Rh", 1.97], ["Rh", 1.57], ["Rh", 1.34], ["Rh", 1.32], ["Rh", 0.96]], "Zr_at_the_top": {"height_A": 0.46, "neighbours_A": {"Rh": [2.46, 2.53, 2.54, 2.55, 2.56, 2.56, 2.68, 2.96, 3.04, 3.04, 3.05]}, "next_atom_beyond_those_A": 3.84, "Voronoi_volume_A3": 14.3, "Bader_charge_e": 1.63}, "top_over_its_two_ends_eV": {"r²SCAN": [1.05, 0.76]}, "top_over_the_lowest_form_eV": {"r²SCAN": 1.74}}], "lowest_route_along_[001]": {"hops_in_a_repeat": 7, "repeat_A": {"[001]": 3.8, "[1-30]": 0.0}, "highest_hop": 3, "migration_barrier_eV": {"r²SCAN": 1.32, "PBEsol": 1.38, "RPBE": 1.18}}, "lowest_route_along_[1-30]": {"hops_in_a_repeat": 10, "repeat_A": {"[001]": 0.0, "[1-30]": 6.01}, "highest_hop": 4, "migration_barrier_eV": {"r²SCAN": 1.74, "PBEsol": 1.85, "RPBE": 1.61}}}], "result": {"in the perfect crystal": {"carried_in_r²SCAN_by": "Zr in place of Rh, with one Rh vacancy", "activation_energy_eV": {"r²SCAN": 3.46, "PBEsol": 3.8, "RPBE": 3.23}}, "along [001]": {"carried_in_r²SCAN_by": "Zr as an interstitial, or on a site beside an interstitial Rh atom", "activation_energy_eV": {"r²SCAN": 2.19, "PBEsol": 2.35, "RPBE": 1.98}}, "along [1-30]": {"carried_in_r²SCAN_by": "Zr as an interstitial, or on a site beside an interstitial Rh atom", "activation_energy_eV": {"r²SCAN": 2.61, "PBEsol": 2.81, "RPBE": 2.41}}, "segregation_energy_eV_negative_if_bound": {"r²SCAN": -0.88, "PBEsol": -1.01, "RPBE": -0.8}, "easiest_top_over_the_lowest_state_in_the_perfect_crystal_eV": {"r²SCAN": 1.32, "PBEsol": 1.34, "RPBE": 1.18}, "easiest_direction_less_the_perfect_crystal_eV": {"r²SCAN": -1.27, "PBEsol": -1.45, "RPBE": -1.24}, "agreement": "The methods agree on the sign. In r²SCAN, PBEsol and RPBE the activation energy is lower along the boundary. They span 0.21 eV, or 14% of the largest.", "with_the_segregation_energy_counted": {"about": "That difference plus the segregation energy is the change in the activation energy of the flux of Zr, while it's dilute and in equilibrium with the perfect crystal. A strongly bound one soon fills its sites, and then gains less.", "easiest_direction_less_the_perfect_crystal_eV": {"r²SCAN": -2.15, "PBEsol": -2.46, "RPBE": -2.04}, "agreement": "The methods agree on the sign. In r²SCAN, PBEsol and RPBE that flux has a lower activation energy along the boundary. They span 0.42 eV, or 17% of the largest."}, "log10_rates": {"about": "The common logarithm of (kT/h) exp(−E/kT), per second, with that activation energy as E. The prefactor is assumed, and entropies and correlation are left out, so it may be off by a few powers of ten.", "at_100_C": {"easiest direction": {"r²SCAN": -16.7, "PBEsol": -18.8, "RPBE": -13.9, "spread": 4.9}, "perfect crystal": {"r²SCAN": -33.8, "PBEsol": -38.4, "RPBE": -30.7, "spread": 7.7}}, "at_400_C": {"easiest direction": {"r²SCAN": -3.2, "PBEsol": -4.4, "RPBE": -1.7, "spread": 2.7}, "perfect crystal": {"r²SCAN": -12.8, "PBEsol": -15.3, "RPBE": -11.0, "spread": 4.3}}}}, "structures": {"of": "Zr as an interstitial, or on a site beside an interstitial Rh atom, at the boundary, relaxed in r²SCAN", "cell_A": [[7.6012, 6.0093, 0.0], [-7.6012, 6.0093, 0.0], [0.0, 0.0, 23.541]], "boundary_at_z_A": 11.77, "symbols": "Rh Rh Rh Rh Rh Rh Rh Rh Rh Rh Rh Rh Rh Rh Rh Rh Rh Rh Rh Rh Rh Rh Rh Rh Rh Rh Rh Rh Rh Rh Rh Rh Rh Rh Rh Rh Rh Rh Rh Rh Rh Rh Rh Rh Rh Rh Rh Rh Rh Rh Rh Rh Rh Rh Rh Rh Rh Rh Rh Rh Rh Rh Rh Rh Rh Rh Rh Rh Rh Rh Rh Rh Rh Rh Rh Rh Rh Rh Rh Rh Rh Rh Rh Rh Rh Rh Rh Rh Rh Rh Rh Rh Rh Rh Rh Rh Rh Rh Rh Rh Rh Rh Rh Rh Rh Rh Rh Rh Rh Rh Rh Rh Rh Rh Rh Rh Rh Rh Rh Rh Rh Rh Rh Rh Rh Rh Rh Rh Rh Rh Rh Rh Rh Rh Rh Rh Rh Rh Rh Rh Rh Rh Rh Rh Rh Rh Rh Rh Rh Rh Rh Rh Zr", "lowest_form_A": [[-1.9, 8.8, 0.58], [-3.8, 6.89, 0.99], [-1.9, 11.11, 1.77], [-1.9, 8.11, 21.77], [-3.8, 9.9, 22.55], [-1.9, 11.8, 22.96], [1.9, 2.79, 0.58], [0.0, 0.88, 0.99], [1.9, 5.11, 1.77], [1.9, 2.1, 21.77], [0.0, 3.89, 22.55], [1.9, 5.79, 22.96], [1.9, 8.8, 0.58], [0.0, 6.89, 0.99], [1.9, 11.11, 1.77], [1.9, 8.11, 21.77], [0.0, 9.9, 22.55], [1.9, 11.8, 22.96], [5.7, 8.8, 0.58], [3.8, 6.89, 0.99], [5.7, 11.11, 1.77], [5.7, 8.11, 21.77], [3.8, 9.9, 22.55], [5.7, 11.8, 22.96], [-3.8, 9.31, 2.26], [-1.91, 7.51, 2.83], [-3.8, 11.71, 3.46], [-1.9, 9.89, 4.09], [-3.81, 8.1, 4.67], [-1.9, 6.31, 5.22], [-3.8, 10.52, 5.84], [-1.9, 8.69, 6.47], [-3.84, 6.91, 7.1], [-1.85, 11.14, 7.6], [-3.77, 9.34, 8.17], [-1.98, 7.47, 8.93], [-3.78, 11.82, 9.33], [-1.84, 9.84, 9.95], [-3.8, 7.49, 11.71], [-1.76, 6.06, 11.2], [-1.89, 9.26, 12.36], [-3.83, 11.15, 12.88], [-1.88, 6.91, 13.54], [-3.76, 8.72, 14.14], [-1.91, 10.51, 14.69], [-3.8, 6.31, 15.29], [-1.88, 8.11, 15.92], [-3.8, 9.91, 16.52], [-1.91, 11.7, 17.08], [-3.8, 7.5, 17.68], [-1.9, 9.31, 18.31], [-3.8, 11.12, 18.9], [-1.9, 6.89, 19.45], [-3.8, 8.7, 20.08], [-1.9, 10.52, 20.7], [-3.8, 6.3, 21.28], [0.0, 3.3, 2.26], [1.9, 1.5, 2.84], [-0.01, 5.7, 3.46], [1.9, 3.9, 4.08], [0.01, 2.09, 4.67], [1.9, 0.3, 5.26], [-0.01, 4.5, 5.84], [1.9, 2.69, 6.49], [0.03, 0.9, 7.1], [1.9, 5.08, 7.62], [-0.04, 3.32, 8.17], [3.28, 3.75, 10.61], [-0.03, 5.81, 9.33], [0.52, 3.75, 10.6], [-0.01, 1.48, 11.72], [1.9, -0.17, 11.28], [1.9, 3.22, 12.56], [0.01, 5.14, 12.88], [1.9, 0.87, 13.58], [-0.04, 2.72, 14.14], [1.9, 4.52, 14.75], [-0.01, 0.3, 15.29], [1.9, 2.11, 15.93], [-0.01, 3.91, 16.52], [1.9, 5.7, 17.1], [-0.01, 1.49, 17.68], [1.9, 3.3, 18.31], [0.0, 5.11, 18.9], [1.9, 0.88, 19.44], [-0.0, 2.69, 20.08], [1.9, 4.51, 20.7], [0.0, 0.29, 21.28], [0.0, 9.31, 2.24], [1.9, 7.51, 2.84], [0.0, 11.7, 3.47], [1.9, 9.9, 4.09], [-0.01, 8.11, 4.64], [1.9, 6.32, 5.24], [0.01, 10.52, 5.86], [1.9, 8.69, 6.45], [-0.02, 6.91, 7.0], [1.9, 11.13, 7.67], [-0.01, 9.27, 8.23], [1.9, 7.45, 8.84], [-0.0, 11.68, 9.5], [1.9, 9.79, 9.91], [-0.0, 8.07, 10.76], [1.9, 6.03, 11.12], [1.9, 9.21, 12.34], [-0.04, 11.08, 12.86], [1.9, 6.91, 13.51], [-0.0, 8.7, 14.06], [1.9, 10.49, 14.65], [0.0, 6.31, 15.3], [1.9, 8.11, 15.89], [0.0, 9.91, 16.48], [1.9, 11.7, 17.06], [0.0, 7.51, 17.69], [1.9, 9.32, 18.29], [-0.0, 11.11, 18.87], [1.9, 6.9, 19.46], [0.0, 8.7, 20.08], [1.9, 10.52, 20.7], [-0.0, 6.31, 21.3], [3.8, 9.31, 2.24], [5.71, 7.51, 2.83], [3.8, 11.7, 3.47], [5.7, 9.89, 4.09], [3.81, 8.11, 4.64], [5.7, 6.31, 5.22], [3.78, 10.51, 5.86], [5.69, 8.69, 6.46], [3.82, 6.91, 7.0], [5.64, 11.14, 7.6], [3.8, 9.27, 8.23], [5.77, 7.47, 8.92], [3.8, 11.68, 9.5], [5.64, 9.84, 9.95], [3.8, 8.07, 10.76], [5.55, 6.06, 11.2], [5.68, 9.26, 12.36], [3.83, 11.08, 12.86], [5.68, 6.91, 13.55], [3.8, 8.7, 14.06], [5.7, 10.51, 14.69], [3.79, 6.31, 15.3], [5.68, 8.11, 15.92], [3.79, 9.91, 16.48], [5.71, 11.7, 17.08], [3.79, 7.51, 17.69], [5.7, 9.31, 18.31], [3.8, 11.11, 18.87], [5.7, 6.89, 19.45], [3.8, 8.7, 20.08], [5.7, 10.51, 20.7], [3.8, 6.31, 21.3], [1.9, 1.7, 9.25]], "top_of_the_easiest_route_A": [[-1.9, 8.8, 0.58], [-3.8, 6.89, 0.99], [-1.9, 11.11, 1.77], [-1.9, 8.11, 21.77], [-3.8, 9.9, 22.55], [-1.9, 11.8, 22.96], [1.9, 2.79, 0.58], [0.0, 0.88, 0.99], [1.9, 5.11, 1.77], [1.9, 2.1, 21.77], [0.0, 3.89, 22.55], [1.9, 5.79, 22.96], [1.9, 8.8, 0.58], [0.0, 6.89, 0.99], [1.9, 11.11, 1.77], [1.9, 8.11, 21.77], [0.0, 9.9, 22.55], [1.9, 11.8, 22.96], [5.7, 8.8, 0.58], [3.8, 6.89, 0.99], [5.7, 11.11, 1.77], [5.7, 8.11, 21.77], [3.8, 9.9, 22.55], [5.7, 11.8, 22.96], [-3.8, 9.32, 2.26], [-1.9, 7.52, 2.84], [-3.8, 11.72, 3.47], [-1.9, 9.91, 4.1], [-3.8, 8.12, 4.67], [-1.9, 6.34, 5.24], [-3.8, 10.53, 5.87], [-1.9, 8.74, 6.5], [-3.81, 6.94, 7.06], [-1.9, 11.15, 7.62], [-3.8, 9.35, 8.27], [-1.91, 7.52, 8.87], [0.02, 8.1, 10.73], [-3.82, 8.1, 10.73], [-1.95, 6.29, 11.18], [-1.82, 9.0, 12.44], [-3.84, 10.52, 11.99], [-1.84, 6.76, 13.6], [-3.82, 8.63, 14.05], [-1.94, 10.45, 14.62], [-3.79, 6.24, 15.29], [-1.92, 8.08, 15.92], [-3.82, 9.89, 16.43], [-1.92, 11.68, 17.05], [-3.81, 7.48, 17.68], [-1.91, 9.29, 18.3], [-3.8, 11.08, 18.87], [-1.9, 6.88, 19.46], [-3.8, 8.69, 20.08], [-1.9, 10.51, 20.7], [-3.8, 6.3, 21.3], [0.0, 3.31, 2.25], [1.9, 1.51, 2.84], [0.0, 5.71, 3.47], [1.9, 3.9, 4.09], [0.0, 2.12, 4.66], [1.89, 0.32, 5.24], [-0.0, 4.53, 5.86], [1.88, 2.72, 6.46], [-0.0, 0.93, 7.05], [1.9, 5.15, 7.65], [0.01, 3.34, 8.26], [1.94, 1.55, 8.87], [-0.04, 5.74, 9.46], [1.93, 3.93, 10.01], [0.0, 2.18, 10.67], [1.87, 0.24, 11.21], [1.8, 2.96, 12.35], [-0.07, 4.84, 12.38], [1.89, 0.77, 13.61], [0.0, 2.65, 14.11], [1.9, 4.46, 14.57], [0.03, 0.23, 15.37], [1.91, 2.07, 15.9], [0.02, 3.86, 16.5], [1.92, 5.66, 17.04], [0.01, 1.47, 17.7], [1.91, 3.28, 18.3], [0.01, 5.08, 18.88], [1.9, 0.87, 19.46], [0.0, 2.68, 20.07], [1.9, 4.5, 20.7], [-0.0, 0.29, 21.29], [-0.0, 9.32, 2.25], [1.9, 7.52, 2.84], [-0.0, 11.72, 3.46], [1.9, 9.92, 4.08], [0.0, 8.12, 4.67], [1.9, 6.32, 5.24], [0.0, 10.53, 5.86], [1.92, 8.72, 6.43], [-0.01, 6.93, 7.05], [1.9, 11.16, 7.63], [0.01, 9.34, 8.25], [1.86, 7.57, 8.83], [0.02, 11.82, 9.44], [1.86, 9.96, 10.01], [1.33, 6.75, 13.43], [1.87, 6.24, 11.08], [1.93, 9.1, 12.4], [-0.0, 11.01, 12.7], [3.67, 6.89, 12.72], [-0.01, 8.71, 14.16], [1.88, 10.45, 14.69], [-0.04, 6.25, 15.41], [1.9, 8.04, 15.89], [-0.01, 9.88, 16.51], [1.92, 11.68, 17.1], [-0.01, 7.49, 17.7], [1.89, 9.29, 18.3], [-0.02, 11.09, 18.88], [1.9, 6.87, 19.45], [-0.0, 8.69, 20.07], [1.9, 10.5, 20.7], [0.0, 6.3, 21.29], [3.8, 9.32, 2.25], [5.7, 7.52, 2.85], [3.8, 11.72, 3.46], [5.7, 9.92, 4.09], [3.8, 8.12, 4.66], [5.7, 6.34, 5.22], [3.79, 10.55, 5.84], [5.69, 8.74, 6.46], [3.79, 6.93, 7.04], [5.68, 11.13, 7.62], [3.78, 9.36, 8.22], [5.7, 7.56, 8.84], [3.77, 11.74, 9.48], [5.69, 9.96, 10.01], [3.77, 8.27, 10.59], [5.75, 6.41, 11.18], [5.6, 9.06, 12.38], [3.8, 11.08, 12.77], [5.96, 6.81, 13.62], [3.81, 8.84, 14.23], [5.75, 10.45, 14.65], [3.8, 6.28, 15.26], [5.71, 8.08, 15.94], [3.8, 9.89, 16.56], [5.67, 11.67, 17.1], [3.8, 7.48, 17.68], [5.71, 9.3, 18.32], [3.8, 11.1, 18.92], [5.7, 6.88, 19.45], [3.8, 8.68, 20.07], [5.71, 10.51, 20.71], [3.8, 6.29, 21.28], [-3.78, 11.79, 9.45], [-1.83, 9.99, 10.12]]}, "notes_on_the_results": {"doubts": ["For Zr in place of Rh, with one Rh vacancy, at the boundary: in this narrow cell it can travel through its periodic image, by a closed row of displaced atoms or by leaving a part of itself behind, which is no lone defect's route. Such forms, and the hops whose proposed paths do so, were set aside. ", "For Zr as an interstitial, or on a site beside an interstitial Rh atom, at the boundary: its highest hop along [001] moves 7 atoms at once, by 8.9 Å in all, in a cell only 9.7 Å wide, so its barrier may depend on that width.", "For Zr as an interstitial, or on a site beside an interstitial Rh atom, at the boundary: its highest hop along [1-30] moves 6 atoms at once, by 9.3 Å in all, in a cell only 9.7 Å wide, so its barrier may depend on that width."]}, "run_times": ["search for forms and paths on the learned potential PET-MAD, 38 runs (107 to 153 atoms): 2 to 4,064 s each on 8 vCPUs (AMD EPYC, AMD EPYC 9755, Intel Xeon).", "search for forms and paths on the learned potential PET-MAD, 5 runs (151 to 153 atoms): 49 to 3,683 s each on 16 vCPUs (AMD EPYC 9755, Intel Xeon).", "force constants on the learned potential PET-MAD, from which DFT's optimiser starts, 30 runs (151 to 153 atoms): 46 to 353 s each on 8 vCPUs (AMD EPYC, AMD EPYC 9755, Intel Xeon).", "r²SCAN relaxations of forms, paths and saddles in the DFT code, 40 runs (151 to 153 atoms): 14 to 197 s each on one H100.", "r²SCAN single point, with a search for lower electronic states, in the DFT code, 32 runs (107 to 153 atoms): 33 to 84 s each on one H100.", "PBEsol stresses of the perfect crystal, for its lattice, in the DFT code (1 atoms): 6 s on 16 vCPUs (AMD EPYC).", "PBEsol single point, with a search for lower electronic states, in the DFT code, 12 runs (151 to 153 atoms): 25 to 47 s each on one H100.", "RPBE stresses of the perfect crystal, for its lattice, in the DFT code (1 atoms): 5 s on 16 vCPUs (AMD EPYC).", "RPBE single point, with a search for lower electronic states, in the DFT code, 12 runs (151 to 153 atoms): 26 to 35 s each on one H100.", "r²SCAN single point, with a search for lower electronic states, in the DFT code, 2 runs (108 to 152 atoms): 39 to 40 s each on one H200.", "PBEsol single point, with a search for lower electronic states, in the DFT code (152 atoms): 24 s on one H200.", "RPBE single point, with a search for lower electronic states, in the DFT code (152 atoms): 23 s on one H200.", "r²SCAN relaxations of forms, paths and saddles in the DFT code, 7 runs (107 to 108 atoms): 156 to 520 s each on 8 vCPUs (AMD EPYC 9755, Intel Xeon 6975P-C).", "PBEsol single point, with a search for lower electronic states, in the DFT code, 5 runs (107 to 108 atoms): 139 to 475 s each on 8 vCPUs (AMD EPYC, Intel Xeon, Intel Xeon 6975P-C).", "RPBE single point, with a search for lower electronic states, in the DFT code, 5 runs (107 to 108 atoms): 228 to 773 s each on 8 vCPUs (AMD EPYC, AMD EPYC 9755, Intel Xeon)."]}